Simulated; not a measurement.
{"formula": "Ag3PO4", "space_group": "Pmn2_1", "property": "large polarons", "method": {"name": "r²SCAN, by Fröhlich's model and Feynman's solution of it, from the band masses, the Born charges and the vibrations at Γ", "program": "dft", "known_error": "In our tests on six simple semiconductors and halides, the electrons' coupling lay within 20% of the value that follows from measurements in five (listed by Devreese, arXiv:cond-mat/0004497) and was half of it in CuCl (whose measured phonon we took from memory), and holes, edges of d or f bands and compounds of Pb, Bi or Po weren't tested."}, "notes": ["Masses are in electron masses, at the polar phonons' energy from each band edge, and α is the Fröhlich coupling. The model leaves out short-range forces, which can trap a carrier whatever its α.", "Here k is in the reciprocal vectors of the cell that is given.", "The remaining notes are on the crystal's structure and ground state.", "r²SCAN puts Cu's and Ag's filled d levels too high, so such a compound's gap is typically 0.8 to 1.5 eV too narrow, and can close."], "caution": "Some of these results are doubtful; see the notes after them.", "values": {"electron_frohlich_coupling": 2.16, "electron_polaron_binding_meV": 74, "electron_polaron_mass_m_e": 0.63, "hole_frohlich_coupling": 6.09, "hole_polaron_binding_meV": null, "hole_polaron_mass_m_e": null, "mean_longitudinal_polar_phonon_meV": 33}, "structure": {"cell": {"a": 6.737, "b": 6.17, "c": 5.415}, "sites": [["Ag", "2a", 0, 0.1896, 0], ["Ag", "4b", 0.2128, 0.2924, 0.4663], ["P", "2a", 0, 0.7933, 0.4612], ["O", "2a", 0, 0.0129, 0.5976], ["O", "2a", 0, 0.8275, 0.179], ["O", "4b", 0.1872, 0.6629, 0.5385]], "relaxed_in": "r²SCAN", "starting_structure": "a calculated one from the Open Quantum Materials Database"}, "ground_state": {"method": "r²SCAN", "program": "dft", "energy_above_hull_meV_per_atom": 24, "magnetic_order": "none"}, "notes_on_the_results": {"notes": ["ε∞ is 4.03 and ε₀ is 10.5, and 1/ε∞ − 1/ε₀, as a mean over directions, is 0.153. The longitudinal polar modes that screen most lie between 18 and 128 meV. One mean stands for them only roughly.", "Electrons, at Γ: the conductivity mass is 0.41, and α uses ⟨√m⟩² = 0.41. Summed over the polar modes, α is 2.16, and with a mean phonon of 33 meV the length √(ħ/2mω) is 16.7 Å. The polaron is bound by 74.0 meV, and its mass is 0.63.", "Holes, at a point near k = (0, 0, 0.24): the conductivity mass is 3.0, and α uses ⟨√m⟩² = 3.3. Summed over the polar modes, α is 6.09, and with a mean phonon of 33 meV the length √(ħ/2mω) is 5.9 Å. The polaron is bound by 226 meV, and its mass is 30. With the band's anisotropy, the coupling adds to the polaron's mass, to first order, as α = 7.35 would in a round band. By direction and band, the masses run from about 1.4 to 12 or more, so one mass stands for them only roughly. The polaron's binding and mass count as no value, since so strongly coupled a carrier may well trap itself and hop, which a large polaron's model doesn't describe.", "Each band within 0.12 eV of an edge is calculated out to 0.4 Å⁻¹ from it, and interpolated smoothly between the calculated directions. The conductivity mass is from the carriers' mean squared speed in those bands, by Boltzmann's weights. Their kT is set to two fifths of the phonons' energy, so that a parabolic band's current would be carried at that energy.", "For the coupling and the range of masses, a band is taken as a parabola in each direction, which understates α and the polaron's mass where it flattens further out. Where it doesn't reach the phonons' energy, the parabola is fitted where it comes nearest to that, and is rough. In the coupling, a split-off band counts by its Boltzmann factor at 300 K, or is left out if it's over 0.04 eV away and flat in some direction. A polaron's mass is the conductivity mass times the factor that Feynman's whole solution gives for the ellipsoid that best fits its band.", "With so narrow a calculated gap, ε∞ and a light band's mass can be far off, and the polarons' values with them.", "The remaining notes are on the crystal's structure and ground state.", "The crystal lies 24 meV per atom above another structure of this formula, one built by analogy with a form of Ag₃VO₄, in space group C2/c.", "Another structure of this formula, a measured one (COD 1007043) in space group P-43n, lies 12 meV per atom below the crystal."]}, "run_times": {"this_property": ["r²SCAN DFPT Γ-point phonons, permittivity and Born charges with their ground state (16 atoms, 160 k-points, further k-points of its own for the field's response): 4.0 min on 16 vCPUs (Intel Xeon).", "r²SCAN single point with band energies, 2 runs (16 atoms, 120 k-points): 16 s (bands at 56 k-points) and 37 s (bands at 106 k-points) on 16 vCPUs (Intel Xeon).", "r²SCAN single point with band energies, 2 runs (16 atoms, 120 k-points): 29 s (bands at 1 k-point) and 32 s (bands at 5 k-points) on 4 vCPUs (Intel Xeon).", "Together these used 82 vCPU-minutes."]}}